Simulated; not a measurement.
{"series": "Core levels after a step on bare Ir(111): first L is adsorbed alone; and in this step it breaks at its C–H bond", "what_changes": "the ligand L", "about": "These values are gathered from the members' own records, and the series may have further members that aren't given here. A pair of members is compared in the methods that have both. The methods disagree on it if two put it in opposite orders, each by more than any stated margin, and it's otherwise too close to tell if one is within that margin. Signs are counted likewise. A percentage is null where the mean size is within the margin. Agreement between methods doesn't show that they're right.", "quantities": [{"quantity": "C 1s binding energy from the Fermi level, in eV", "methods_and_checks": ["Plane-wave PAW DFT in VASP 6.6.1, as the difference of total energies with and without a core hole, corrected on a surface for the hole's periodic images. Each functional takes the same structure, which r²SCAN+rVV10 in our DFT code relaxed, mostly from a learned potential's proposal. Each element's binding energies are tied to one measured line, so the functionals' agreement on their size shows little, and it's their changes between members that test them. The runs have a frozen core, and on our test molecules r²SCAN's 2p shifts of Al, Si, P and S were on average 6 to 7% larger than all-electron PySCF's, by up to 0.6 eV, and some metals' were off by as large a share or more. A small shift whose initial- and final-state parts nearly cancel can be off by a larger one. A member with unlike atoms of an element gives the sort that its note names. Unless the quantity names an element, that atom can be of another element from one member to the next, as the one that binds comes first. Outside metals each face has its own zero, its vacuum level, so a change of binding energy between faces includes that of their potentials, and spectra wouldn't show it as it stands. Members can differ in their site and coverage, and their own records have the known errors."], "members": [{"member": "Cp", "note": "1s of C in C5H4, bonded to 2 C, and to 2 Ir of the surface; its own record has a doubt; its sort is unchecked against measurements", "r²SCAN": 284.09, "RPBE": 284.12, "PBEsol": 284.31}, {"member": "Et", "note": "1s of C in C2H4, bonded to 2 H and C, and to Ir of the surface", "r²SCAN": 282.95, "RPBE": 283.06, "PBEsol": 283.12}, {"member": "Me", "note": "1s of C in CH2, bonded to 2 H, and to 2 Ir of the surface", "r²SCAN": 283.02, "RPBE": 283.12, "PBEsol": 283.22}, {"member": "NMe₂", "note": "1s of C in C2H5N, bonded to 2 H and N, and to Ir of the surface; its sort is unchecked against measurements", "r²SCAN": 283.99, "RPBE": 284.09, "PBEsol": 284.16}, {"member": "OMe", "note": "1s of C in CH2O, bonded to 2 H and O, and to Ir of the surface", "r²SCAN": 284.32, "RPBE": 284.4, "PBEsol": 284.46}], "agreement": {"margin": 0.1, "all methods": {"on_each_member's_sign": {"agree": 5, "disagree": 0}, "on_each_pair's_order": {"agree": 8, "disagree": 0, "too_close_to_tell": 2}}, "RPBE against r²SCAN": {"on_each_member's_sign": {"agree": 5, "disagree": 0}, "on_each_pair's_order": {"agree": 8, "disagree": 0, "too_close_to_tell": 2}, "mean_difference": 0.084, "mean_absolute_difference_as_percent_of_the_mean_size": 0.0, "mean_absolute_difference_in_changes_between_members_as_percent_of_their_mean_size": 4.7}, "PBEsol against r²SCAN": {"on_each_member's_sign": {"agree": 5, "disagree": 0}, "on_each_pair's_order": {"agree": 8, "disagree": 0, "too_close_to_tell": 2}, "mean_difference": 0.18, "mean_absolute_difference_as_percent_of_the_mean_size": 0.1, "mean_absolute_difference_in_changes_between_members_as_percent_of_their_mean_size": 5.0}}}, {"quantity": "shift from the substrate's own line, of a surface atom that the species has changed, in eV", "methods_and_checks": ["Plane-wave PAW DFT in VASP 6.6.1, as the difference of total energies with and without a core hole, corrected on a surface for the hole's periodic images. Each functional takes the same structure, which r²SCAN+rVV10 in our DFT code relaxed, mostly from a learned potential's proposal. Each element's binding energies are tied to one measured line, so the functionals' agreement on their size shows little, and it's their changes between members that test them. The runs have a frozen core, and on our test molecules r²SCAN's 2p shifts of Al, Si, P and S were on average 6 to 7% larger than all-electron PySCF's, by up to 0.6 eV, and some metals' were off by as large a share or more. A small shift whose initial- and final-state parts nearly cancel can be off by a larger one. A member with unlike atoms of an element gives the sort that its note names. Unless the quantity names an element, that atom can be of another element from one member to the next, as the one that binds comes first. Outside metals each face has its own zero, its vacuum level, so a change of binding energy between faces includes that of their potentials, and spectra wouldn't show it as it stands. Members can differ in their site and coverage, and their own records have the known errors."], "members": [{"member": "Cp", "note": "4f7/2 of surface Ir bonded to H and 9 Ir, and to C of the species; its own record has a doubt; its sort is unchecked against measurements", "r²SCAN": -0.21, "RPBE": -0.22, "PBEsol": -0.23}, {"member": "Et", "note": "4f7/2 of surface Ir bonded to 9 Ir, and to C of the species", "r²SCAN": -0.37, "RPBE": -0.36, "PBEsol": -0.35}, {"member": "Me", "note": "4f7/2 of surface Ir bonded to 9 Ir, and to C of the species", "r²SCAN": -0.25, "RPBE": -0.24, "PBEsol": -0.24}, {"member": "NMe₂", "note": "4f7/2 of surface Ir bonded to 9 Ir, and to N of the species; its sort is unchecked against measurements", "r²SCAN": -0.12, "RPBE": -0.12, "PBEsol": -0.1}, {"member": "OMe", "note": "4f7/2 of surface Ir bonded to 9 Ir, and to C of the species", "r²SCAN": -0.36, "RPBE": -0.35, "PBEsol": -0.35}], "agreement": {"margin": 0.1, "all methods": {"on_each_member's_sign": {"agree": 4, "disagree": 0, "too_close_to_tell": 1}, "on_each_pair's_order": {"agree": 7, "disagree": 0, "too_close_to_tell": 3}}, "RPBE against r²SCAN": {"on_each_member's_sign": {"agree": 5, "disagree": 0}, "on_each_pair's_order": {"agree": 7, "disagree": 0, "too_close_to_tell": 3}, "mean_difference": 0.004, "mean_absolute_difference_as_percent_of_the_mean_size": 3.1, "mean_absolute_difference_in_changes_between_members_as_percent_of_their_mean_size": 7.7}, "PBEsol against r²SCAN": {"on_each_member's_sign": {"agree": 4, "disagree": 0, "too_close_to_tell": 1}, "on_each_pair's_order": {"agree": 7, "disagree": 0, "too_close_to_tell": 3}, "mean_difference": 0.008, "mean_absolute_difference_as_percent_of_the_mean_size": 6.1, "mean_absolute_difference_in_changes_between_members_as_percent_of_their_mean_size": 13.8}}}]}